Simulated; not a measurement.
{"formula": "MgCdZn2O4", "space_group": "I-42m", "property": "Seebeck coefficient against doping and temperature", "of": {"carriers": "holes"}, "method": {"name": "Boltzmann equation at a constant relaxation time, on r²SCAN's bands with spin–orbit coupling", "program": "The DFT code and BoltzTraP2 26.3.1", "known_error": "In our only tests with gaps over 1 eV in r²SCAN, on three oxides and TiCoSb, whose gaps reach 2.2 eV, it fell short of all 14 measured coefficients, typically by a third."}, "notes": ["BoltzTraP2 interpolated the bands from 110 k-points that symmetry leaves distinct, and misses further points near the edges by about 1 meV.", "Each mass is that of one parabolic band with as many holes and the same conductivity or Seebeck coefficient.", "The values without an axis are for grains of all orientations side by side.", "While one sign of carrier conducts, the coefficient depends on how the relaxation time changes with energy, and not on its length. The second set of values has scattering in proportion to the density of states, which in doped crystals missed measurements by more, nearly always falling short, and sometimes had the wrong sign.", "Doping only moves the Fermi level in the static crystal's bands, which is crude at 10²¹ per cm³. Phonon drag and polarons are left out, and whether the crystal can be so doped or so heated isn't calculated.", "The remaining notes are on the crystal's structure and ground state.", "The gap of an oxide of Zn, Cd, In or tetravalent Sn in r²SCAN is often half the real one."], "caution": "Some of these results are doubtful; see the notes after them.", "values": {"net_doping_per_cm3": [1e+18, 1e+19, 1e+20, 1e+21], "seebeck_coefficient_microvolt_per_K": {"300 K": [600, 404, 227, 113], "600 K": [752, 554, 361, 192], "900 K": [814, 625, 428, 241]}, "seebeck_coefficient_with_scattering_by_density_of_states_microvolt_per_K": {"300 K": [492, 297, 125, 41], "600 K": [630, 432, 242, 98], "900 K": [348, 511, 321, 149]}, "seebeck_coefficient_by_axis_microvolt_per_K": {"a": {"300 K": [635, 438, 252, 117], "600 K": [766, 568, 373, 197], "900 K": [822, 632, 435, 245]}, "c": {"300 K": [557, 362, 188, 104], "600 K": [723, 526, 335, 182], "900 K": [797, 609, 413, 232]}}, "conductivity_over_relaxation_time_1e18_per_ohm_m_s": {"300 K": [0.016, 0.16, 1.5, 12], "600 K": [0.013, 0.12, 1.2, 11], "900 K": [0.011, 0.11, 1.1, 10]}, "conductivity_over_relaxation_time_by_axis_1e18_per_ohm_m_s": {"a": {"300 K": [0.013, 0.13, 1.3, 13], "600 K": [0.013, 0.13, 1.3, 12], "900 K": [0.012, 0.12, 1.1, 11]}, "c": {"300 K": [0.021, 0.21, 1.7, 10], "600 K": [0.012, 0.12, 1.2, 9.8], "900 K": [0.0098, 0.097, 0.96, 8.8]}}, "undoped_seebeck_coefficient_microvolt_per_K": {"900 K": -596}, "undoped_seebeck_coefficient_with_scattering_by_density_of_states_microvolt_per_K": {"900 K": -720}, "undoped_seebeck_coefficient_by_axis_microvolt_per_K": {"a": {"900 K": -585}, "c": {"900 K": -618}}, "undoped_conductivity_over_relaxation_time_1e18_per_ohm_m_s": {"900 K": 0.0025}, "undoped_conductivity_over_relaxation_time_by_axis_1e18_per_ohm_m_s": {"a": {"900 K": 0.0025}, "c": {"900 K": 0.0025}}, "undoped_carriers_of_each_sign_per_cm3": {"900 K": 2.2e+16}, "fermi_level_below_the_valence_band_top_eV": {"300 K": [-0.11, -0.05, 0.02, 0.12], "600 K": [-0.3, -0.18, -0.06, 0.09], "900 K": [-0.52, -0.34, -0.16, 0.03]}, "conductivity_mass_in_electron_masses": {"300 K": [1.8, 1.8, 1.9, 2.4], "600 K": [2.2, 2.3, 2.3, 2.5], "900 K": [2.6, 2.6, 2.6, 2.7]}, "seebeck_mass_in_electron_masses": {"300 K": [2.3, 2.3, 2.6, 4.2], "600 K": [3.7, 3.7, 3.8, 4.5], "900 K": [4.3, 4.3, 4.3, 4.5]}, "highest_power_factor_over_relaxation_time_1e10_W_per_m_K2_s": {"300 K": 15, "600 K": 42, "900 K": 60}, "doping_at_that_power_factor_per_cm3": {"300 K": 1e+21, "600 K": 1e+21, "900 K": 1e+21}, "seebeck_coefficient_at_that_power_factor_microvolt_per_K": {"300 K": 113, "600 K": 192, "900 K": 241}, "gap_of_these_bands_eV": 1.33}, "structure": {"cell": {"a": 4.715, "c": 9.195}, "sites": [["Mg", "2a", 0, 0, 0], ["Cd", "2b", 0, 0, 0.5], ["Zn", "4d", 0, 0.5, 0.25], ["O", "8i", 0.2293, 0.2293, 0.1334]], "relaxed_in": "r²SCAN", "starting_structure": "a calculated one from the Alexandria database"}, "ground_state": {"method": "r²SCAN", "program": "dft", "energy_above_hull_meV_per_atom": 72, "magnetic_order": "none"}, "notes_on_the_results": {"notes": ["The bands have a gap of 1.33 eV, against a gap of 1.33 eV without spin–orbit coupling.", "Within 0.3 eV of their top, the valence bands have maxima at Γ (one valley) and at Γ (one valley, shared by 2 bands, 0.12 eV lower).", "At 900 K and light doping, the undoped crystal's own electrons and holes shrink the second set's values, which then hang on the gap.", "The undoped values hang on the gap, and the coefficient above all on the assumption that electrons and holes have the same relaxation time. At 900 K they hold only for a perfect crystal, since a real one's defects can outnumber so few carriers. At 900 K the coefficient can be tens of μV/K off, since the sums count no state over 18 kT from the Fermi level. At 300 and 600 K the gap is too wide for the sums to give them.", "The highest power factor is sought among the dopings of 10¹⁷ to 10²¹ per cm³ that give the coefficient the carriers' own sign, and leave the Fermi level within 0.5 eV of the gap. At 300, 600 and 900 K it is still rising at one of those limits."]}, "run_times": {"this_property": ["r²SCAN+SOC single point with band energies, 2 runs (8 atoms, 5×5×5 k-mesh): 8 s (bands at 48 k-points) and 9 s (bands at 65 k-points) on 16 vCPUs (AMD EPYC).", "r²SCAN+SOC single point with band energies (8 atoms, 5×5×5 k-mesh, bands at 17 k-points): 16 s on 4 vCPUs (AMD EPYC).", "BoltzTraP2, band interpolation and Boltzmann transport (8 atoms, 16 bands, 110 irreducible k-points): 10 s on 4 vCPUs (AMD EPYC).", "BoltzTraP2, band interpolation and search for valleys (8 atoms, 16 bands, 110 irreducible k-points): 4 s on 4 vCPUs (AMD EPYC).", "Together these used 6.5 vCPU-minutes."]}}